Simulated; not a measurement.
{"formula": "LaScFe2Ge2C", "space_group": "Cm", "property": "altermagnetism and spin splitting", "method": {"name": "r²SCAN", "program": "dft", "known_error": "Its classing of a given order agreed with a second analysis for all 137 antiferromagnets in our tests, so it is as sure as the calculated order and structure."}, "notes": ["The remaining notes are on the crystal's structure and ground state.", "r²SCAN puts the magnetic metals Cr, Fe and Co too low in energy beside many of their compounds, so one that has been made can seem unstable, most of all where that element is among its competing phases.", "r²SCAN can give a metal moments that are too large, or that the real one lacks, and can choose the wrong order."], "caution": "The crystal's structure or ground state is in some doubt; see the notes after the results.", "structure": {"cell": {"a": 11.007, "b": 3.999, "c": 7.017, "beta": 129.9}, "sites": [["La", "2a", 0, 0, 0], ["Sc", "2a", 0.1125, 0, 0.5717], ["Fe", "2a", 0.3704, 0, 0.211], ["Fe", "2a", 0.7608, 0, 0.3903], ["Ge", "2a", 0.4035, 0, 0.5843], ["Ge", "2a", 0.7205, 0, -0.0041], ["C", "2a", 0.5738, 0, 0.3312]], "relaxed_in": "r²SCAN", "starting_structure": "a calculated one from the Open Quantum Materials Database"}, "values": {"is_altermagnet": false, "largest_spin_moment_within_a_sphere_μB": 2.01}, "ground_state": {"method": "r²SCAN", "program": "dft", "energy_above_hull_meV_per_atom": 92, "magnetic_order": "antiferromagnetic"}, "notes_on_the_results": {"notes": ["In the calculated order, spins are opposed in half of the Fe1–Fe2 pairs at 3.00 Å and in all at 3.62 Å. An element's sites are numbered as they come in the structure. The real crystal's pattern can be another.", "It isn't an altermagnet, since a translation takes one spin's atoms to the other's, which makes the two spins' bands the same at every k-point. None of the orders that were searched is one.", "The remaining notes are on the crystal's structure and ground state.", "In its magnetic order, a distortion strains the crystal by up to 0.2% and shifts atoms by up to 0.02 Å, which is averaged out in the structure that is given."]}}